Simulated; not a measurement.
{"formula": "Ga2SnGeS6", "space_group": "Fdd2", "property": "cell", "units": {"volume": "Å³ per atom", "a": "Å", "b": "Å", "c": "Å"}, "notes": ["A calculated cell leaves out zero-point and thermal expansion, unless its method names them.", "The starting structure is a calculated one from the Materials Project, with 40 atoms in the primitive cell.", "A method without structure_from relaxed the crystal itself. Its time sums all of its runs on this crystal, with any search of magnetic orders. A method with structure_from starts from that ground state, whose runs its time leaves out, and so does one with relaxed_again_from, which then relaxes the crystal by its own method. Runs on elements and free atoms, which many crystals share, are mostly left out too. Machines differ, so like runs' times can differ severalfold. K-points are counted before symmetry."], "calculated": {"the local density approximation": [{"method": "LDA", "program": "our DFT code", "values": {"volume": 22.32, "a": 7.095, "b": 44.026, "c": 11.434}, "vCPU_hours": 1.0, "longest_run": "Our DFT code, LDA single point (40 atoms, 15 k-points, spin-polarised): 2.3 min on 4 vCPUs (Intel Xeon)"}], "GGAs": [{"method": "AM05", "program": "VASP 6.6.1", "values": {"volume": 24.38, "a": 7.221, "b": 45.09, "c": 11.978}}, {"method": "BLYP", "program": "our DFT code", "values": {"volume": 27.79, "a": 7.512, "b": 47.519, "c": 12.454}, "vCPU_hours": 1.1, "longest_run": "Our DFT code, BLYP single point (40 atoms, 15 k-points, spin-polarised): 2.5 min on 4 vCPUs (Intel Xeon)"}, {"method": "PBE", "program": "VASP 6.6.1", "values": {"volume": 25.39, "a": 7.323, "b": 45.901, "c": 12.084}}, {"method": "PBE", "program": "our DFT code", "values": {"volume": 25.38, "a": 7.318, "b": 45.897, "c": 12.091}, "vCPU_hours": 0.96, "longest_run": "Our DFT code, PBE single point (40 atoms, 15 k-points, spin-polarised): 2.5 min on 4 vCPUs (Intel Xeon)"}, {"method": "PBEsol", "program": "our DFT code", "values": {"volume": 23.44, "a": 7.176, "b": 44.608, "c": 11.717}, "vCPU_hours": 1.0, "longest_run": "Our DFT code, PBEsol single point (40 atoms, 15 k-points, spin-polarised): 2.3 min on 4 vCPUs (Intel Xeon)"}, {"method": "PBEsol", "program": "VASP 6.6.1", "values": {"volume": 23.48, "a": 7.18, "b": 44.633, "c": 11.723}}, {"method": "revPBE", "program": "our DFT code", "values": {"volume": 26.87, "a": 7.405, "b": 46.693, "c": 12.435}, "vCPU_hours": 1.1, "longest_run": "Our DFT code, revPBE single point (40 atoms, 15 k-points, spin-polarised): 2.4 min on 4 vCPUs (Intel Xeon)"}, {"method": "RPBE", "program": "our DFT code", "values": {"volume": 27.3, "a": 7.434, "b": 46.97, "c": 12.508}, "vCPU_hours": 1.1, "longest_run": "Our DFT code, RPBE single point (40 atoms, 15 k-points, spin-polarised): 2.5 min on 4 vCPUs (Intel Xeon)"}], "GGAs with dispersion forces": [{"method": "BEEF-vdW", "program": "VASP 6.6.1", "values": {"volume": 25.61, "a": 7.348, "b": 46.36, "c": 12.029}}, {"method": "optB86b-vdW", "program": "VASP 6.6.1", "values": {"volume": 23.7, "a": 7.216, "b": 45.114, "c": 11.65}}, {"method": "optB88-vdW", "program": "VASP 6.6.1", "values": {"volume": 24.18, "a": 7.268, "b": 45.546, "c": 11.687}}, {"method": "PBE+D3", "program": "our DFT code", "caution": "Some of these results are doubtful; see the notes after them.", "values": {"volume": 23.57, "a": 7.227, "b": 45.151, "c": 11.559}, "vCPU_hours": 1.0, "longest_run": "Our DFT code, PBE+D3 single point (40 atoms, 15 k-points, spin-polarised): 2.4 min on 4 vCPUs (Intel Xeon)", "notes_on_the_results": {"notes": ["Its relaxation moved far from the starting structure, so its bonding may differ from the real crystal's.", "D3's coefficients change steeply with this crystal's size, which may have given it a false cell, energy, modulus or magnetic order."]}}, {"method": "rev-vdW-DF2", "program": "VASP 6.6.1", "values": {"volume": 23.83, "a": 7.23, "b": 45.236, "c": 11.658}}, {"method": "revPBE+D3", "program": "our DFT code", "caution": "Some of these results are doubtful; see the notes after them.", "values": {"volume": 23.02, "a": 7.163, "b": 44.973, "c": 11.434}, "vCPU_hours": 1.0, "longest_run": "Our DFT code, revPBE+D3 single point (40 atoms, 15 k-points, spin-polarised): 2.5 min on 4 vCPUs (Intel Xeon)", "notes_on_the_results": {"notes": ["Its relaxation moved far from the starting structure, so its bonding may differ from the real crystal's.", "D3's coefficients change steeply with this crystal's size, which may have given it a false cell, energy, modulus or magnetic order."]}}, {"method": "rVV10", "program": "VASP 6.6.1", "values": {"volume": 24.39, "a": 7.312, "b": 45.764, "c": 11.663}}, {"method": "vdW-DF-cx", "program": "VASP 6.6.1", "values": {"volume": 23.34, "a": 7.177, "b": 44.745, "c": 11.628}}, {"method": "vdW-DF2", "program": "VASP 6.6.1", "values": {"volume": 26.6, "a": 7.511, "b": 47.291, "c": 11.981}}, {"method": "vdW-DF3-opt2", "program": "VASP 6.6.1", "values": {"volume": 23.61, "a": 7.212, "b": 45.097, "c": 11.615}}], "meta-GGAs": [{"method": "LAK", "program": "VASP 6.6.1", "values": {"volume": 25.31, "a": 7.338, "b": 46.633, "c": 11.836}}, {"method": "MS2", "program": "VASP 6.6.1", "values": {"volume": 24.3, "a": 7.235, "b": 45.155, "c": 11.901}}, {"method": "OFR2", "program": "VASP 6.6.1", "values": {"volume": 23.66, "a": 7.16, "b": 45.067, "c": 11.73}}, {"method": "r²SCAN", "program": "our DFT code", "values": {"volume": 24.42, "a": 7.219, "b": 45.662, "c": 11.851}, "vCPU_hours": 1.6, "longest_run": "Our DFT code, r²SCAN single point with band energies (40 atoms, 15 k-points, bands at 36 k-points): 66 s on 16 vCPUs (Intel Xeon)"}, {"method": "r²SCAN", "program": "VASP 6.6.1", "values": {"volume": 24.44, "a": 7.227, "b": 45.671, "c": 11.848}}, {"method": "r²SCAN", "program": "ABINIT 10.8.3", "values": {"volume": 24.45, "a": 7.233, "b": 45.662, "c": 11.844}}, {"method": "r²SCAN+D3", "program": "our DFT code", "values": {"volume": 23.71, "a": 7.18, "b": 45.401, "c": 11.634}, "vCPU_hours": 0.94, "longest_run": "Our DFT code, r²SCAN+D3 single point (40 atoms, 15 k-points, spin-polarised): 37 s on 16 vCPUs (AMD EPYC)"}, {"method": "r²SCAN+D4", "program": "our DFT code", "values": {"volume": 23.74, "a": 7.178, "b": 45.352, "c": 11.669}, "vCPU_hours": 1.3, "longest_run": "Our DFT code, r²SCAN+D4 single point with band energies (40 atoms, 15 k-points, bands at 36 k-points): 68 s on 16 vCPUs (Intel Xeon)"}, {"method": "r²SCAN+rVV10", "program": "our DFT code", "values": {"volume": 23.61, "a": 7.167, "b": 45.27, "c": 11.646}, "vCPU_hours": 1.1, "longest_run": "Our DFT code, r²SCAN+rVV10 relaxation (40 atoms, 15 k-points, 7 steps): 44 s on 16 vCPUs (AMD EPYC)"}, {"method": "SCAN", "program": "VASP 6.6.1", "values": {"volume": 24.26, "a": 7.219, "b": 45.584, "c": 11.797}}], "hybrid functionals": [{"method": "B3LYP", "program": "our DFT code", "values": {"volume": 26.62, "a": 7.403, "b": 46.957, "c": 12.253}, "vCPU_hours": 4.1, "longest_run": "Our DFT code, B3LYP relaxation (40 atoms, 9 k-points, 9 steps): 3.2 min on 32 vCPUs (Intel Xeon)"}, {"method": "HSE06", "program": "our DFT code", "values": {"volume": 24.78, "a": 7.247, "b": 45.634, "c": 11.991}, "vCPU_hours": 3.4, "longest_run": "Our DFT code, HSE06 relaxation (40 atoms, 9 k-points, 6 steps): 2.8 min on 32 vCPUs (AMD EPYC)"}, {"method": "HSE06", "program": "VASP 6.6.1", "values": {"volume": 24.83, "a": 7.241, "b": 45.701, "c": 12.006}}, {"method": "HSE06+D3", "program": "our DFT code", "caution": "Some of these results are doubtful; see the notes after them.", "values": {"volume": 23.08, "a": 7.158, "b": 45.031, "c": 11.456}, "vCPU_hours": 3.2, "longest_run": "Our DFT code, HSE06+D3 relaxation (40 atoms, 9 k-points, 13 steps): 2.4 min on 32 vCPUs (AMD EPYC)", "notes_on_the_results": {"notes": ["Its relaxation moved far from the starting structure, so its bonding may differ from the real crystal's.", "D3's coefficients change steeply with this crystal's size, which may have given it a false cell, energy, modulus or magnetic order."]}}, {"method": "HSEsol", "program": "our DFT code", "values": {"volume": 23.55, "a": 7.156, "b": 44.821, "c": 11.748}, "vCPU_hours": 11, "longest_run": "Our DFT code, HSEsol relaxation (40 atoms, 9 k-points, 8 steps): 16 min on 32 vCPUs (AMD EPYC)"}, {"method": "PBE0", "program": "our DFT code", "values": {"volume": 24.73, "a": 7.241, "b": 45.62, "c": 11.98}, "vCPU_hours": 3.9, "longest_run": "Our DFT code, PBE0 relaxation (40 atoms, 9 k-points, 7 steps): 3.4 min on 32 vCPUs (AMD EPYC)"}, {"method": "r²SCAN0", "program": "our DFT code", "values": {"volume": 24.22, "a": 7.19, "b": 45.585, "c": 11.822}, "vCPU_hours": 3.8, "longest_run": "Our DFT code, r²SCAN0 relaxation (40 atoms, 9 k-points, 8 steps): 3.0 min on 32 vCPUs (Intel Xeon)"}, {"method": "r²SCANh", "program": "our DFT code", "values": {"volume": 24.34, "a": 7.207, "b": 45.614, "c": 11.846}, "vCPU_hours": 5.2, "longest_run": "Our DFT code, r²SCANh relaxation (40 atoms, 9 k-points, 7 steps): 5.7 min on 32 vCPUs (Intel Xeon)"}]}, "without_a_value": [{"methods": ["revTPSS in VASP"], "why": "Our set-up doesn't run it."}, {"methods": ["r²SCAN-L in VASP"], "why": "Our set-up doesn't run it."}]}